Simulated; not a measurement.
{"formula": "SrPtGeSi", "space_group": "Cmcm", "property": "electric field gradients and quadrupole couplings", "method": {"name": "r²SCAN", "program": "dft", "known_error": "These runs use's own PAW data, which differ from the ground state's."}, "notes": ["The gradients are for atoms at rest. Vzz is the tensor's principal value of largest size. A coupling is the size of eQVzz/h, for the isotope's tabulated quadrupole moment Q (Stone, IAEA, INDC(NDS)-0833, 2021).", "Spin–orbit coupling is left out, which can move the gradients at and beside Pt. In our tests it moved some heavy elements' by next to nothing, and Bi's in Bi₂Se₃ by over half.", "We haven't compared a gradient at Pt with measurement, so the known error doesn't cover it."], "caution": "Some of these results are doubtful; see the notes after them.", "values": {"sites": {"Sr": {"Vzz_1e21_V_per_m2": 2.13, "asymmetry": 0.45, "isotope": "87Sr", "quadrupole_coupling_size_MHz": 15.7, "highest_NQR_line_MHz": 2.57}, "Pt": {"Vzz_1e21_V_per_m2": 3.21, "asymmetry": 0.14, "Vzz_axis": "along a"}, "Ge": {"Vzz_1e21_V_per_m2": 6.82, "asymmetry": 0.36, "isotope": "73Ge", "quadrupole_coupling_size_MHz": 32.3, "highest_NQR_line_MHz": 5.33}, "Si": {"Vzz_1e21_V_per_m2": -2.76, "asymmetry": 0.62}}}, "structure": {"cell": {"a": 4.431, "b": 17.636, "c": 4.242}, "sites": [["Sr", "4c", 0, 0.1076, 0.25], ["Pt", "4c", 0, 0.3156, 0.25], ["Ge", "4c", 0, 0.4591, 0.25], ["Si", "4c", 0, 0.7511, 0.25]], "relaxed_in": "r²SCAN", "starting_structure": "a guess, made by putting other elements into another crystal's structure, and relaxing or resizing it with learned potentials"}, "ground_state": {"method": "r²SCAN", "program": "dft", "energy_above_hull_meV_per_atom": 0, "magnetic_order": "none"}, "notes_on_the_results": {"notes": ["At Pt, a coarser mesh of k-points changes the gradient by 9%.", "By Löwdin's projections in the DFT code, Pt's d orbitals hold 8.94 electrons, and dxy + dx²−y² − (dxz + dyz)/2 − dz² is +0.05, with z along the axis of Vzz. These counts move charge from anions to cations, so they compare only between sites with like neighbours, and to about 0.03 electron. A positive imbalance makes Vzz more positive, but uneven p orbitals, which aren't counted, often outweigh it.", "The gradient at Pt is what is left of large parts that cancel.", "At Sr, Ge and Si, a coarser mesh of k-points may change the gradient by up to a quarter, or by 0.04 × 10²¹ V/m² where it is small."]}, "run_times": {"this_property": ["r²SCAN single point with electric field gradients (8 atoms, 2,560 k-points): 2.6 min on 4 vCPUs (Intel Xeon).", "r²SCAN single point with electric field gradients on a coarser k-mesh as a check (8 atoms, 1,152 k-points): 67 s on 4 vCPUs (Intel Xeon).", "r²SCAN single point (8 atoms, 512 k-points): 31 s on 4 vCPUs (AMD EPYC).", "Together these used 17 vCPU-minutes."]}}